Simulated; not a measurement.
{"formula": "Hf7Zr3", "space_group": "Immm", "property": "optical response and colour of a metal", "method": {"name": "r²SCAN", "program": "dft", "known_error": "In our tests on 21 metals, its reflectance near 633 nm missed the measured one by 4 percentage points in the median, but by 19 to 28 in copper, TiN and AuAl₂, and in an earlier test by 38 in VN."}, "notes": ["The spectrum is that of independent particles, without local fields or spin–orbit coupling. The free electrons' damping isn't calculated, but taken as 0.1 eV. The transitions between bands are smeared by 0.1 eV, and their lifetimes, which would smooth peaks and dips, are left out.", "A reflectance is a flat surface's at normal incidence, and the colour is that of its mirror reflection in daylight. They and ε are means over polarisations. The film is free-standing and has that mean ε, and the sunlight is AM1.5G. The sphere is far smaller than the wavelength, and a value for a range is a mean over photon energy.", "The lowest plasmon is taken as the first energy at which ε₁ rises through zero with an ε₂ under 2, or under 5 if that zero is sharp. The strongest peak of energy loss can lie far higher. Over 8 eV ε₁ often grazes zero, so the plasmon can be many eV wide, and another zero could have counted. Its energy hasn't been tested against measurement."], "values": {"unscreened_plasma_energy_of_free_electrons_eV": 3.66, "least_unscreened_plasma_energy_over_polarisations_eV": 3.42, "polarisation_of_plasmon_and_onset": "along b", "lowest_plasmon_eV": 16.6, "interband_onset_eV": null, "reflectance_percent": {"450 nm": 52, "550 nm": 55, "633 nm": 55, "650 nm": 56}, "permittivity_at_633_nm": {"ε1": -0.27, "ε2": 21}, "interband_ε2": {"0.5 eV": 74, "0.75 eV": 52, "1 eV": 32, "1.25 eV": 26, "1.5 eV": 26, "2 eV": 21, "3 eV": 16, "5 eV": 7.7}, "plasmonic_quality_−ε1/ε2_at_633_nm": 0.01, "colour_CIELAB": {"L*": 79, "a*": 0, "b*": 2, "C*": 2}, "sunlight_absorbed_by_an_opaque_piece_percent": 41, "daylight_through_a_10_nm_film_percent": 22, "width_of_hyperbolic_range_eV": 0.0, "absorption_of_a_small_sphere_in_water_um2_per_um3": {"400 to 700 nm": 14, "700 to 1350 nm": 5.2}, "mean_interband_ε2_from_800_to_2500_nm": 38}, "structure": {"cell": {"a": 4.881, "b": 6.224, "c": 14.801}, "sites": [["Hf", "2a", 0, 0, 0], ["Hf", "4j", 0.5, 0, 0.2989], ["Hf", "8l", 0, 0.2505, 0.3957], ["Zr", "2d", 0.5, 0, 0.5], ["Zr", "4i", 0, 0, 0.2014]], "relaxed_in": "r²SCAN", "starting_structure": "a calculated one from the Alexandria database"}, "ground_state": {"method": "r²SCAN", "program": "dft", "energy_above_hull_meV_per_atom": 66, "magnetic_order": "none"}, "notes_on_the_results": {"notes": ["The free electrons' plasma energy is 3.66 eV (3.8 along a, 3.8 along b and 3.4 along c). The plasmon is given for light polarised along b, where the crystal conducts best. That polarisation's ε₁ first rises through zero at 1.22 eV, but with an ε₂ of 21 that is too damped to count as a plasmon. The lowest zero that is sharp, or has little loss, is the plasmon at 16.60 eV.", "For light polarised along b, the ε₂ of the transitions between bands is already over 1 at 0.3 eV, the lowest energy that is looked at, so no onset is given. A clear window, in which it stays under 1 just above the plasmon, is looked for only where the plasmon lies under 5 eV.", "At 633 nm, by axis, ε is −3.7 + 22i along a, 6.1 + 21i along b and −3.3 + 20i along c. Depending on the polarisation, it reflects 59% along a, 50% along b and 57% along c, a contrast of 8 points by the unrounded values.", "The absorption of a small sphere of it in water has no strong, clear peak between 0.5 and 5 eV, but rises to 70 μm² per μm³ by 5 eV. The sphere's plasmon needs ε₁ near −3.5 and a small ε₂.", "From 1.23 eV to 2.66 eV, ε₁ is negative for one polarisation and positive for another, and that is the widest of several such stretches. But to count as hyperbolic it has to be larger in size than ε₂ in both, and no such range is 0.05 eV wide. Within that stretch it comes nearest at 1.80 eV, where ε is −4.9 + 23i along a, 6.1 + 20i along b and −6.4 + 25i along c."]}, "run_times": {"this_property": ["r²SCAN single point with independent-particle optics (10 atoms, 320 k-points, 160-point k-mesh for the optics, 225 bands, k·p interpolation between the k-points): 4.6 min on 4 vCPUs (Intel Xeon)."]}}